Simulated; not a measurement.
{"material": "amorphous Sn₅₄Al₂₇Ga₁₀In₉ oxide", "family": "amorphous oxide semiconductors", "design": {"base": "Sn", "second": "Ga", "second_percent": 10, "third": "In", "third_percent": 9, "fourth": "Al", "fourth_percent": 27}, "nominal_atomic_percent": {"Al": 9.75, "Ga": 3.61, "In": 3.25, "O": 63.9, "Sn": 19.49}, "method": "The learned potential PET-MAD-S 1.6 cooled 6 melts of about 98 atoms (starting temperature 3400 to 3700 K) at 74 to 220 K/ps, with its pressure corrected to DFT's, to 45% of their starting temperature, and then to 300 K in a few ps. r²SCAN+rVV10 then relaxed each glass's atoms and volume at 0 K. Springs kept the hot anions from pairing. So fast a quench leaves more disorder than a real glass has, and the composition may really crystallise or unmix. VASP then calculated the cells in r²SCAN+rVV10 at one k-point, without spin. A cell counts as relaxed if no force is over 0.15 eV/Å. A learned potential proposes how the ions follow a strain or a field, and directions in which it slides are pinned. That can leave one cell's modulus a fifth too high. The moduli are Voigt's averages, an upper bound. Neighbours are counted within 1.32 times the cation's usual distance to its three nearest anions, and their means are over the cations. The mean bond length averages each kind of bond's median. The formation energy is from the elements' crystals and molecules, whose runs had their own cutoff and k-meshes, with no correction. The electrons' responses are plain r²SCAN's. ε∞ is from our DFT code, by perturbation theory on a 3×3×3 mesh, with the cells as VASP had relaxed them. The ions' part of κ is VASP's, with Born charges from a finite field at one k-point. The spectrum is VASP's, of independent electrons on a 3×3×3 mesh, with the empty bands raised by HSE06's shift. Tauc's line is fitted where α is 30,000 to 200,000 per cm, and no gap is given where it ends well below the cells' lowest transitions. The index is at 633 nm, from our DFT code's ε∞, with that spectrum's dispersion.", "check_against_measurements": {"summary": "Against measurements on dense films and bulk glasses of oxides and oxynitrides, this method's mean error, and its root-mean-square error in a change, were: density 1% low and 5% (45 cases); Young's modulus 18% low and 21% (29 cases); index 1% high and 3% (34 cases); dielectric constant κ 3% low and 37% (76 cases); Tauc gap 13% low and 23% (31 cases, and 1 with no value). Over amorphous materials of all sorts, they were 1% high and 2% for 50 bond lengths, and 1% high and 13% for 53 coordination numbers. No formation energy or thermal conductivity was compared. Those cases had ε∞ from VASP's finite field at one k-point, so the index and κ with our DFT code's ε∞ haven't been compared with measurements.", "properties": {"density": {"bar": "met", "least_change_taken_as_resolved": "12%"}, "Young's modulus": {"bar": "missed, with an error in a change of 21% (23% among films), against a bar of 11% and 64% for predicting no change", "least_change_taken_as_resolved": "26%"}, "refractive index": {"bar": "missed, with an error in a change of 4.1% among films, against a bar of 3.5% and 19% for predicting no change", "least_change_taken_as_resolved": "7%"}, "dielectric constant κ": {"bar": "missed, with an error in a change of 37% (45% among films), against a bar of 15% and 90% for predicting no change", "least_change_taken_as_resolved": "57%"}, "mean bond length": {"bar": "missed, with an error in a change of 2.7% among films, against a bar of 2% and 22% for predicting no change", "least_change_taken_as_resolved": "4%"}, "mean coordination number": {"bar": "missed, with an error in a change of 13% (15% among films), against a bar of 10% and 69% for predicting no change", "least_change_taken_as_resolved": "17%"}}}, "density_g_per_cm3": {"mean": 5.847, "standard_error": 0.046, "cells": 6}, "youngs_modulus_gpa": {"mean": 136.254, "standard_error": 5.966, "cells": 6}, "refractive_index": {"mean": 2.013, "standard_error": 0.009, "cells": 4}, "static_dielectric_constant": {"mean": 13.578, "standard_error": 0.479, "cells": 4}, "mean_coordination": {"mean": 5.451, "standard_error": 0.047, "cells": 6}, "mean_bond_length_angstrom": {"mean": 2.005, "standard_error": 0.002, "cells": 6}, "formation_energy_ev_per_atom": {"mean": -2.134, "standard_error": 0.011, "cells": 6}, "reuss_lower_bound_on_youngs_modulus_gpa": 127.081, "neighbours": {"Al": {"O": {"number": 4.879, "median_distance_angstrom": 1.842}}, "Ga": {"O": {"number": 4.714, "median_distance_angstrom": 1.915}}, "In": {"O": {"number": 5.842, "median_distance_angstrom": 2.158}}, "O": {"Al": {"number": 0.751, "median_distance_angstrom": 1.842}, "Ga": {"number": 0.263, "median_distance_angstrom": 1.915}, "In": {"number": 0.294, "median_distance_angstrom": 2.158}, "Sn": {"number": 1.772, "median_distance_angstrom": 2.062}}, "Sn": {"O": {"number": 5.809, "median_distance_angstrom": 2.062}}}, "notes_on_the_results": {"remarks": ["1 of the 6 melts showed Bragg peaks at first, and ended amorphous only when cooled again, faster.", "HSE06's highest filled and lowest empty levels at Γ, which may be a defect's, lie 2.72, 2.58, 2.60, 2.88 eV apart in the cells. It puts the six levels on each side of the gap 1.14 eV further apart, on average, than r²SCAN does.", "No Tauc gap is given, since the fitted line ends below the cells' lowest transitions.", "The cells' own indices are 2.004, 1.994, 2.026, 2.030, and those cells' mean density is 5.810 g/cm³."]}, "run_times": ["r²SCAN response to a field in our DFT code, 4 runs (97 atoms): 24 to 30 s each on one H100."]}